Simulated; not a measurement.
{"formula": "V5Ru6Si", "space_group": "P2/m", "property": "magnetic moments under pressure", "method": {"name": "r²SCAN, from cells of slightly less and more volume with the shape and atoms relaxed, at 0 K", "program": "dft", "known_error": "In our tests of r²SCAN on three strongly magnetic metals, the net moment's fall with pressure was within 12% of the measured one in two of them, but three times too small in YFe₂, and in 29 crystals whose d ln m/d ln V was 1 or more, another meta-GGA found no magnetic order in half, and typically differed by a factor of two in the rest."}, "notes": ["The remaining notes are on the crystal's structure and ground state.", "r²SCAN can give a metal moments that are too large, or that the real one lacks, and can choose the wrong order."], "caution": "The crystal's structure or ground state is in some doubt; see the notes after the results.", "values": {"log_moment_slope_with_log_volume": 2.96, "hydrostatic_bulk_modulus_GPa": 267}, "structure": {"cell": {"a": 4.248, "b": 5.827, "c": 6.643, "beta": 105.24}, "sites": [["V", "1a", 0, 0, 0], ["V", "2m", 0.3578, 0, 0.6521], ["V", "2n", 0.3595, 0.5, 0.6553], ["Ru", "2j", 0.5, 0.2515, 0], ["Ru", "4o", 0.1285, 0.2515, 0.3168], ["Si", "1b", 0, 0.5, 0]], "relaxed_in": "r²SCAN", "starting_structure": "a calculated one from the Alexandria database"}, "ground_state": {"method": "r²SCAN", "program": "dft", "energy_above_hull_meV_per_atom": 1, "magnetic_order": "antiferromagnetic"}, "notes_on_the_results": {"notes": ["With 2% less and more volume (steps of 0.02 in ln V), and the shape and atoms relaxed, in the same magnetic order, the pressure changes by +5.57 and −5.09 GPa, which is a bulk modulus of 267 GPa. Each 1% of volume changes a by 0.35%, b by 0.33% and c by 0.32%, and the angles too.", "The integral of the spin density's size, which is 0.30 μB per atom, changes by −5.65% when squeezed and by +6.18% when stretched, so d ln m/d ln V is 2.96.", "The remaining notes are on the crystal's structure and ground state.", "The crystal's relaxation began in space group Cmmm with 12 atoms in the primitive cell, and didn't keep that symmetry.", "Against the structure on which the magnetic orders were first compared, the lowest one's relaxation strains the crystal by up to 4.0% and shifts atoms by up to 0.14 Å."]}, "run_times": {"this_property": ["r²SCAN relaxation in a fixed cell, 7 runs (24 atoms, 294 k-points, spin-polarised): from 2.2 min to 5.4 min (both of those: 2 steps) on 16 vCPUs, summing to 24 min."]}}